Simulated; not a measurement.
{"material": "P4₁32 Nb₃Al₂C(100) on Fm-3m Co(100)", "family": "joints between two conductors", "design": {"substrate": "Co Fm-3m", "film": "Nb3Al2C", "fit": 1}, "method": "One abrupt interface between two stoichiometric slabs in vacuum, at 0 K, with the film strained to the substrate. Indices are on the axes of each space group's standard setting. Each crystal was relaxed beforehand in r²SCAN+rVV10 in VASP. The learned potential PET-MAD ranked its faces and endings, and with D3 chose the arrangement, and but for magnetic metals and some other magnets set the film's thinning and inner displacements and each slab's far face, which DFT holds as they are. r²SCAN+rVV10 in our DFT code (PAW, 480 eV, dipole correction) relaxed up to 6 Å on each side of the interface, and the same atoms of each slab alone, for up to three pairs of endings. The values are those of the pair with the highest work of separation less the cost of its two cuts, which is the potential's less what the bare slabs gain in DFT.", "check_against_measurements": {"summary": "The works were compared with published values for 30 pairs. The 6 pairs of solid elements, whose values rest on estimated surface energies, were 0.27 J/m² off (root mean square), but the 24 of a metal on a carbide, nitride or boride, mostly measured as liquid drops and then raised by 28% (the median by which the solid metals' calculated surface energies exceed their liquids' measured surface tensions), were 1.3 J/m² too high on average, and their differences hardly beat predicting none (1.15 against 1.26 J/m²). The work functions of 41 faces, nearly all of elements, were 0.31 eV off, and 0.11 eV too low on average. Works between other compounds, and the distance, are unchecked. About a fifth of the library was added after this comparison: most of its magnets, ordered alloys and semimetals, every crystal of over 24 atoms, and those with Pr, Nd or a noble gas.", "properties": {"work of separation": {"bar": "missed, with an error in a change of 1.18 J/m², against a bar of 0.45 and 1.44 for predicting no change", "least_change_taken_as_resolved": "1.45 J/m²"}, "contact potential": {"bar": "missed, with an error in a change of 0.41 eV, against a bar of 0.30 and 0.82 for predicting no change", "least_change_taken_as_resolved": "0.45 eV"}}}, "warnings": ["Nothing tests how far the two crystals would react in time, or whether this interface could be grown. Other faces, endings or oxygen contents can give very different values."], "substrate": {"formula": "Co", "space_group": "Fm-3m", "lattice_lengths_A": [3.502, 3.502, 3.502], "face": "(100)", "cells_in_the_ending": 1, "outer_planes_before_relaxing": "Co, Co at 1.8 Å", "bare_work_function_eV": 4.42}, "film": {"formula": "Nb3Al2C", "space_group": "P4_132", "lattice_lengths_A": [7.081, 7.081, 7.081], "face": "(100)", "cells_in_the_ending": 1, "outer_planes_before_relaxing": "NbC, NbAl at 0.5 Å, NbAl at 1.3 Å, NbC at 1.8 Å", "on_the_relaxed_bare_face": "each element's outermost atom lies at a depth of 0.0 Å for C, 0.0 Å for Nb and 0.2 Å for Al", "note": "The lattice lengths are the unstrained crystal's, and the bare levels the strained film's.", "bare_work_function_eV": 4.13}, "fit": "1 cell of Nb₃Al₂C(100) on 8 of Co(100), with [001] along [001], in 49.1 Å² and 98 atoms; the film is strained by −1.1% and −1.1% in the plane and +0.9% along its normal", "values": {"work_of_separation_J_per_m2": 3.98, "shortest_distance_across_A": 1.94, "contact_potential_eV": -0.29}, "standard_errors": {}, "definitions": {"work_of_separation_J_per_m2": "The energy to part the interface into two relaxed slabs, with the film still strained.", "shortest_distance_across_A": "The shortest distance between an atom of the substrate and one of the film.", "contact_potential_eV": "The film's work function less the substrate's, on the bare faces that join."}, "search": ["the learned potential PET-MAD, with D3's dispersion, relaxed 30 placings of 3 pairs of endings, and has a work of separation of 5.11 J/m² for this one", "Nb₃Al₂C ends, before relaxing and in one cell of its face, in NbC, NbAl at 0.5 Å, NbAl at 1.3 Å, NbC at 1.8 Å", "Nb₃Al₂C is chiral, and the search may have laid it in either hand", "the potential has no spin, and was given Ni in place of Co", "in the search, ferromagnetic Co kept its bulk's structure throughout"], "other_endings": ["in the same DFT with Nb₃Al₂C ending in NbAl, NbC at 0.6 Å, NbAl at 1.0 Å, NbAl at 1.9 Å, which ranks 0.17 J/m² behind: contact potential −0.48 eV and work of separation 3.80 J/m², with a bare work function of 3.95 eV for Nb₃Al₂C and C–Co nearest across (its joined cell's furthest atom, of Co, moved 0.60 Å)", "in the same DFT with Nb₃Al₂C ending in NbAl, NbAl at 0.9 Å, NbC at 1.4 Å, NbAl at 1.9 Å, which ranks 0.50 J/m² behind: contact potential −0.30 eV and work of separation 3.47 J/m², with a bare work function of 4.13 eV for Nb₃Al₂C and Al–Co nearest across (its joined cell's furthest atom, of Al, moved 0.30 Å)"], "bonding": "shortest distance across 1.94 Å (C–Co, the film's atom first); contacts within 1.17 times their covalent radii and 0.7 Å of both atoms' shortest: C–Co 8.2 per nm² at 1.94–2.16 Å, Nb–Co 20.4 per nm² at 2.35–2.97 Å, Al–Co 8.2 per nm² at 2.35–2.77 Å", "structure": {"cell_A": [[4.953, 4.953, 0.0], [-4.953, 4.953, 0.0], [0.0, 0.0, 38.4]], "symbols": "Co Co Co Co Co Co Co Co Co Co Co Co Co Co Co Co Co Co Co Co Co Co Co Co Co Co Co Co Co Co Co Co Co Co Co Co Co Co Co Co Co Co Co Co Co Co Co Co Co Co Co Co Co Co Co Co Al Nb Nb Al Nb C Al Nb Nb Al Nb C Al Nb Nb Al Nb C Al Nb Nb Al Nb C Al Nb Nb Al Nb C Al Nb Nb Al Nb C Al Nb Nb Al Nb C", "substrate_atoms": 56, "positions_from_the_learned_potential_A": [[-2.48, 2.48, 7.31], [-1.24, 3.71, 9.06], [-2.48, 2.48, 10.82], [-1.24, 3.71, 12.57], [-2.48, 2.48, 14.32], [-1.24, 3.71, 16.07], [-2.48, 2.48, 17.82], [-2.48, 4.95, 7.31], [-1.24, 6.19, 9.06], [-2.48, 4.95, 10.82], [-1.24, 6.19, 12.57], [-2.48, 4.95, 14.32], [-1.24, 6.19, 16.07], [-2.48, 4.95, 17.82], [0.0, 0.0, 7.31], [1.24, 1.24, 9.06], [0.0, 0.0, 10.82], [1.24, 1.24, 12.57], [0.0, 0.0, 14.32], [1.24, 1.24, 16.07], [0.0, 0.0, 17.82], [0.0, 2.48, 7.31], [1.24, 3.71, 9.06], [0.0, 2.48, 10.82], [1.24, 3.71, 12.57], [0.0, 2.48, 14.32], [1.24, 3.71, 16.07], [0.0, 2.48, 17.82], [0.0, 4.95, 7.31], [1.24, 6.19, 9.06], [0.0, 4.95, 10.82], [1.24, 6.19, 12.57], [0.0, 4.95, 14.32], [1.24, 6.19, 16.07], [0.0, 4.95, 17.82], [0.0, 7.43, 7.31], [-3.71, 3.71, 9.06], [0.0, 7.43, 10.82], [-3.71, 3.71, 12.57], [0.0, 7.43, 14.32], [-3.71, 3.71, 16.07], [0.0, 7.43, 17.82], [2.48, 2.48, 7.31], [3.71, 3.71, 9.06], [2.48, 2.48, 10.82], [3.71, 3.71, 12.57], [2.48, 2.48, 14.32], [3.71, 3.71, 16.07], [2.48, 2.48, 17.82], [2.48, 4.95, 7.31], [-1.24, 1.24, 9.06], [2.48, 4.95, 10.82], [-1.24, 1.24, 12.57], [2.48, 4.95, 14.32], [-1.24, 1.24, 16.07], [2.48, 4.95, 17.82], [0.31, 9.13, 31.09], [2.7, 5.08, 30.87], [0.53, 2.17, 30.33], [-0.11, 5.05, 30.28], [-1.52, 7.54, 29.64], [-1.47, 1.82, 29.88], [-2.72, 4.97, 29.48], [1.45, 7.18, 29.22], [4.31, 5.13, 28.53], [1.53, 4.26, 28.44], [-1.02, 3.02, 28.03], [-0.24, 7.99, 28.01], [1.54, 1.78, 27.63], [-0.64, 5.9, 27.45], [-3.56, 3.86, 26.8], [2.23, 6.05, 26.64], [-1.48, 8.42, 26.23], [-1.47, 4.25, 26.24], [-0.23, 1.1, 25.83], [0.61, 3.87, 25.67], [-2.31, 5.9, 25.02], [0.46, 6.74, 24.85], [-1.92, 3.03, 24.47], [2.23, 3.03, 24.46], [0.49, 9.23, 24.05], [2.64, 5.12, 23.91], [0.59, 2.2, 23.24], [-0.29, 4.98, 23.06], [-1.47, 7.54, 22.71], [-1.49, 1.84, 22.67], [-2.75, 5.05, 22.13], [1.39, 7.12, 22.13], [4.33, 5.14, 21.53], [1.47, 4.21, 21.4], [-1.02, 3.04, 20.85], [-0.23, 7.91, 20.97], [1.31, 1.62, 19.89], [-0.8, 5.83, 20.13], [-3.58, 3.75, 19.72], [2.04, 6.05, 19.69], [3.39, 3.61, 19.52], [-1.27, 3.82, 18.75]], "relaxed_positions_A": [[-2.48, 2.48, 7.31], [-1.24, 3.71, 9.06], [-2.48, 2.48, 10.82], [-1.24, 3.71, 12.57], [-2.47, 2.49, 14.33], [-1.19, 3.72, 16.05], [-2.32, 2.5, 17.8], [-2.48, 4.95, 7.31], [-1.24, 6.19, 9.06], [-2.48, 4.95, 10.82], [-1.24, 6.19, 12.57], [-2.48, 4.95, 14.34], [-1.18, 6.17, 16.04], [-2.45, 5.02, 17.78], [0.0, 0.0, 7.31], [1.24, 1.24, 9.06], [0.0, 0.0, 10.82], [1.24, 1.24, 12.57], [0.01, -0.01, 14.32], [1.18, 1.24, 16.02], [-0.02, 0.15, 17.93], [0.0, 2.48, 7.31], [1.24, 3.71, 9.06], [0.0, 2.48, 10.82], [1.24, 3.71, 12.57], [0.0, 2.47, 14.29], [1.21, 3.7, 16.03], [0.05, 2.58, 18.03], [0.0, 4.95, 7.31], [1.24, 6.19, 9.06], [0.0, 4.95, 10.82], [1.24, 6.19, 12.57], [0.01, 4.96, 14.3], [1.24, 6.24, 16.03], [0.07, 4.98, 17.83], [0.0, 7.43, 7.31], [-3.71, 3.71, 9.06], [0.0, 7.43, 10.82], [-3.71, 3.71, 12.57], [0.01, 7.44, 14.32], [-3.69, 3.75, 16.16], [0.06, 7.36, 17.82], [2.48, 2.48, 7.31], [3.71, 3.71, 9.06], [2.48, 2.48, 10.82], [3.71, 3.71, 12.57], [2.49, 2.47, 14.33], [3.78, 3.69, 16.12], [2.43, 2.36, 17.66], [2.48, 4.95, 7.31], [-1.24, 1.24, 9.06], [2.48, 4.95, 10.82], [-1.24, 1.24, 12.57], [2.49, 4.95, 14.34], [-1.2, 1.27, 16.05], [2.45, 4.96, 17.57], [0.27, 9.1, 31.13], [2.66, 5.04, 30.91], [0.49, 2.13, 30.37], [-0.16, 5.02, 30.32], [-1.56, 7.5, 29.68], [-1.51, 1.78, 29.92], [-2.76, 4.93, 29.52], [1.41, 7.14, 29.26], [4.27, 5.1, 28.57], [1.49, 4.23, 28.48], [-1.07, 2.98, 28.07], [-0.28, 7.95, 28.05], [1.5, 1.74, 27.67], [-0.68, 5.86, 27.48], [-3.6, 3.82, 26.84], [2.19, 6.01, 26.67], [-1.53, 8.38, 26.27], [-1.52, 4.22, 26.28], [-0.28, 1.06, 25.87], [0.56, 3.83, 25.71], [-2.35, 5.86, 25.06], [0.42, 6.71, 24.89], [-1.95, 3.0, 24.49], [2.2, 2.99, 24.49], [0.44, 9.2, 24.07], [2.59, 5.08, 23.93], [0.55, 2.17, 23.28], [-0.33, 4.94, 23.1], [-1.52, 7.52, 22.7], [-1.53, 1.79, 22.7], [-2.79, 4.99, 22.2], [1.34, 7.09, 22.16], [4.28, 5.1, 21.51], [1.45, 4.19, 21.42], [-1.07, 2.97, 20.88], [-0.27, 7.9, 20.96], [1.33, 1.61, 20.09], [-0.82, 5.8, 20.18], [-3.59, 3.74, 19.74], [1.99, 6.0, 19.63], [3.3, 3.55, 19.48], [-1.34, 3.95, 18.95]], "largest_force_eV_per_A": 0.057}, "run_times": ["structure search with the learned potential PET-MAD and D3 (98 atoms): 190 s on 16 vCPUs (AMD EPYC).", "r²SCAN+rVV10 relaxation of a slab in our DFT code, 7 runs (42 to 98 atoms): 65 to 1,300 s each on 16 vCPUs (Intel Xeon).", "r²SCAN+rVV10 single point of a slab in our DFT code, 3 runs (98 atoms): 571 to 772 s each on 60 vCPUs (AMD EPYC, Intel Xeon).", "r²SCAN+rVV10 single point of a slab in our DFT code, 4 runs (42 to 56 atoms): 56 to 206 s each on 16 vCPUs (AMD EPYC, Intel Xeon)."]}